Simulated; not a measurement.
{"material": "amorphous Si₀.₆La₀.₄O₁.₃₁N₀.₃₃ on Si", "family": "amorphous insulators on silicon, germanium and other cubic channels", "design": {"channel": "Si", "host": "Si", "guest": "La", "share": 0.4, "nitrogen": 0.2}, "what": "one periodic stack of amorphous Si₀.₆La₀.₄O₁.₃₁N₀.₃₃ and Si(001), with two interfaces", "formula": "La18N18O70Si115", "method": "A stack is periodic, with two abrupt interfaces on Si(001), and has no native oxide, interlayer, hydrogen or fixed charge. The insulator has just enough extra anions to take the electrons of the faces' cut bonds. The insulator was melted and quenched between the faces by the learned potential PET-MAD, with every mass set to 25 u, under restraints that keep the channel whole, its back bonds free of anions, the anions apart and the film unpolarised. Then r²SCAN relaxed it for up to about eight steps at one k-point, with the channel's inner planes held, and lined up the two sides by the potentials at their atoms. The insulator's edges are medians over 6 cells of the glass alone, which PET-MAD quenched and r²SCAN relaxed. They are from PBE0 with 1/ε∞ of exact exchange, in one snapshot of PET-MAD's zero-point and 300 K vibrations. The channel's edges are HSE06's at r²SCAN's lattice, with the valence edge raised as spin–orbit coupling raises r²SCAN's. The code is our DFT code, but for the channel's lattice and spin–orbit shift and the glass's ε∞, which are VASP's.", "check_against_measurements": {"summary": "This method failed its check, against internal photoemission from one group on 12 channels and photoemission from seven groups on silicon. Between channels, a change in the insulator's conduction edge over the channel's valence edge was 0.68 eV off (root mean square), where 0.5 was allowed and predicting no change gives 0.70. A change of insulator was 0.69 eV off for electrons, against 0.64, and 0.87 for holes, against 0.92. Without silica, both were about twice as far off as predicting no change. Against internal photoemission, the conduction edges of insulators other than silica lay 0.5 eV too low on silicon, on average, and 0.5 eV too high on germanium. Barriers for holes were 0.7 eV too high on average, and Al₂O₃'s and HfO₂'s on silicon 0.9 to 2.3 eV too high. Nine of the alloy channels weren't compared, SiGe among them. The channel's gap, which the barrier for electrons subtracts, is unchecked, as are the density, the permittivity and the bonds.", "properties": {}}, "caveats": ["The potential feels no long-range field, and it sets where the ions near the interface end up, and so the interface's dipole. Melting eight pairs again in r²SCAN moved their mean barriers by up to 0.7 eV, and the standard errors leave that out.", "A stack has a gap if r²SCAN gives it over 0.3 eV at its one k-point. The others are averaged in, and the mean is unsound if they are the majority.", "By our own rule, a cell is partly crystallised if its cations' strongest Bragg peak is over half a perfect crystal's. Glassy ones have 0.15 to 0.4 of it, and some lie between.", "The hybrid's gaps of these glasses can miss those of real films by about 2 eV either way. Silica's is 9.9 eV against a measured 8.9 (Afanas'ev and Stesmans, 2000)."], "against_photoemission": "This very pair wasn't compared. In the check's Si₀.₅₇Hf₀.₄₃O₁.₂₆N₀.₄₉ on Si, the insulator's conduction edge over the channel's valence edge is 0.38 eV above one group's measured value, and the barrier for holes is 0.60 eV above one group's measured value. Nitrogen moves the valence edge, and this design may miss by another amount.", "this_stack": {"electron_barrier_ev": 2.124, "hole_barrier_ev": 2.674, "r2scan_gap_at_one_k_point_ev": 0.328}, "mean_of_all_stacks": {"electron_barrier_ev": 2.025, "hole_barrier_ev": 2.772, "percent_with_a_gap": 70.0}, "partly_crystallised": false, "strongest_bragg_peak_of_the_cations": 0.201, "mean_atom_of_the_channel_faces": {"bonds_to_insulator_anions": 1.938, "bonds_to_insulator_cations": 0.125, "bonds_along_the_face": 0.0, "share_with_under_four_bonds": 0.062}, "largest_force_left_ev_angstrom": 0.074, "quench_ps": 13.8, "structure_from_learned_potential": {"lattice_angstrom": [[10.88, 0.0, 0.0], [0.0, 10.88, 0.0], [0.0, 0.0, 31.8]], "sites_fractional": [["Si", 0.9709, 0.9557, 0.4175], ["Si", 0.2773, 0.2731, 0.4243], ["Si", 0.0161, 0.5251, 0.4311], ["Si", 0.2527, 0.7058, 0.4339], ["Si", 0.5232, 0.006, 0.4264], ["Si", 0.7387, 0.2071, 0.4261], ["Si", 0.4883, 0.4839, 0.4175], ["Si", 0.7812, 0.7616, 0.4268], ["Si", 0.1182, 0.374, 0.3879], ["Si", 0.3787, 0.1191, 0.386], ["Si", 0.144, 0.8634, 0.3915], ["Si", 0.3744, 0.6229, 0.3792], ["Si", 0.6391, 0.3655, 0.3844], ["Si", 0.8781, 0.1133, 0.3812], ["Si", 0.6328, 0.868, 0.3843], ["Si", 0.8881, 0.6279, 0.3831], ["Si", 0.0012, 0.2496, 0.3427], ["Si", 0.2494, 0.9981, 0.3442], ["Si", 0.0084, 0.7565, 0.3426], ["Si", 0.2428, 0.4949, 0.3413], ["Si", 0.5012, 0.2481, 0.3424], ["Si", 0.7472, 0.9948, 0.3399], ["Si", 0.5027, 0.7517, 0.3411], ["Si", 0.7549, 0.5023, 0.3426], ["Si", 0.125, 0.125, 0.2994], ["Si", 0.375, 0.375, 0.2994], ["Si", 0.125, 0.625, 0.2994], ["Si", 0.375, 0.875, 0.2994], ["Si", 0.625, 0.125, 0.2994], ["Si", 0.875, 0.375, 0.2994], ["Si", 0.625, 0.625, 0.2994], ["Si", 0.875, 0.875, 0.2994], ["Si", 0.0, 0.0, 0.2566], ["Si", 0.25, 0.25, 0.2566], ["Si", 0.0, 0.5, 0.2566], ["Si", 0.25, 0.75, 0.2566], ["Si", 0.5, 0.0, 0.2566], ["Si", 0.75, 0.25, 0.2566], ["Si", 0.5, 0.5, 0.2566], ["Si", 0.75, 0.75, 0.2566], ["Si", 0.125, 0.375, 0.2138], ["Si", 0.375, 0.125, 0.2138], ["Si", 0.125, 0.875, 0.2138], ["Si", 0.375, 0.625, 0.2138], ["Si", 0.625, 0.375, 0.2138], ["Si", 0.875, 0.125, 0.2138], ["Si", 0.625, 0.875, 0.2138], ["Si", 0.875, 0.625, 0.2138], ["Si", 0.0, 0.25, 0.1711], ["Si", 0.25, 0.0, 0.1711], ["Si", 0.0, 0.75, 0.1711], ["Si", 0.25, 0.5, 0.1711], ["Si", 0.5, 0.25, 0.1711], ["Si", 0.75, 0.0, 0.1711], ["Si", 0.5, 0.75, 0.1711], ["Si", 0.75, 0.5, 0.1711], ["Si", 0.125, 0.125, 0.1283], ["Si", 0.375, 0.375, 0.1283], ["Si", 0.125, 0.625, 0.1283], ["Si", 0.375, 0.875, 0.1283], ["Si", 0.625, 0.125, 0.1283], ["Si", 0.875, 0.375, 0.1283], ["Si", 0.625, 0.625, 0.1283], ["Si", 0.875, 0.875, 0.1283], ["Si", 0.9966, 0.0024, 0.0819], ["Si", 0.2452, 0.2498, 0.086], ["Si", 0.0008, 0.4943, 0.0867], ["Si", 0.2497, 0.7542, 0.0867], ["Si", 0.4983, 0.0097, 0.0854], ["Si", 0.7441, 0.2494, 0.0815], ["Si", 0.5036, 0.4989, 0.0849], ["Si", 0.7477, 0.7587, 0.0831], ["Si", 0.1188, 0.3663, 0.0419], ["Si", 0.3716, 0.134, 0.0419], ["Si", 0.1371, 0.8821, 0.0406], ["Si", 0.3791, 0.6317, 0.0465], ["Si", 0.6167, 0.3766, 0.0359], ["Si", 0.8679, 0.126, 0.0353], ["Si", 0.6254, 0.899, 0.0401], ["Si", 0.8748, 0.6184, 0.0458], ["Si", 0.9851, 0.2574, 0.9923], ["Si", 0.2976, 0.9797, 0.9956], ["Si", 0.0406, 0.7097, 0.011], ["Si", 0.2466, 0.5075, 0.0077], ["Si", 0.4388, 0.2973, 0.9964], ["Si", 0.7215, 0.0357, 0.9843], ["Si", 0.4958, 0.7681, 0.0046], ["Si", 0.7783, 0.4772, 0.9989], ["O", 0.6926, 0.5076, 0.8406], ["O", 0.5367, 0.3813, 0.5264], ["O", 0.9991, 0.6867, 0.689], ["N", 0.1656, 0.271, 0.6841], ["O", 0.4779, 0.9556, 0.7424], ["N", 0.4696, 0.5828, 0.5613], ["Si", 0.8817, 0.1939, 0.5114], ["N", 0.8948, 0.3797, 0.9779], ["N", 0.2626, 0.0347, 0.9473], ["N", 0.1463, 0.6096, 0.9813], ["La", 0.0365, 0.2354, 0.8695], ["O", 0.4101, 0.9285, 0.6504], ["O", 0.5723, 0.2848, 0.8096], ["N", 0.8012, 0.251, 0.4705], ["La", 0.768, 0.4307, 0.7758], ["Si", 0.0696, 0.6544, 0.9372], ["Si", 0.9065, 0.5698, 0.6809], ["O", 0.1405, 0.6234, 0.8145], ["Si", 0.1455, 0.4004, 0.5884], ["O", 0.7654, 0.8337, 0.5301], ["O", 0.9791, 0.7519, 0.9644], ["O", 0.6598, 0.1446, 0.9534], ["La", 0.5825, 0.5615, 0.6898], ["O", 0.2054, 0.3439, 0.5441], ["N", 0.473, 0.1086, 0.8866], ["La", 0.5594, 0.773, 0.5039], ["O", 0.8033, 0.5605, 0.7162], ["La", 0.362, 0.2952, 0.8337], ["O", 0.96, 0.0899, 0.8114], ["O", 0.9366, 0.5021, 0.4724], ["O", 0.6197, 0.8066, 0.6912], ["O", 0.7187, 0.6811, 0.4634], ["La", 0.9054, 0.6625, 0.5717], ["O", 0.9865, 0.8225, 0.6196], ["O", 0.9874, 0.5453, 0.9153], ["O", 0.6063, 0.0487, 0.815], ["O", 0.5246, 0.5437, 0.4626], ["O", 0.8415, 0.5677, 0.6349], ["O", 0.5721, 0.3459, 0.8984], ["O", 0.7159, 0.5147, 0.5591], ["O", 0.6347, 0.155, 0.6232], ["Si", 0.0435, 0.8194, 0.667], ["Si", 0.3786, 0.988, 0.7809], ["O", 0.567, 0.3899, 0.6114], ["O", 0.7572, 0.7306, 0.9047], ["Si", 0.5942, 0.1992, 0.9102], ["O", 0.3305, 0.7081, 0.4768], ["O", 0.2008, 0.0932, 0.5363], ["La", 0.7296, 0.453, 0.4861], ["La", 0.904, 0.0873, 0.7387], ["O", 0.6476, 0.8066, 0.7748], ["O", 0.7637, 0.2022, 0.7836], ["O", 0.0086, 0.922, 0.7026], ["O", 0.0147, 0.851, 0.807], ["Si", 0.2977, 0.5256, 0.7324], ["Si", 0.3438, 0.1387, 0.9208], ["O", 0.3432, 0.4105, 0.9833], ["O", 0.2565, 0.2266, 0.8923], ["O", 0.6224, 0.116, 0.4339], ["O", 0.1446, 0.075, 0.6321], ["Si", 0.8813, 0.8947, 0.5065], ["Si", 0.326, 0.8029, 0.641], ["Si", 0.166, 0.2199, 0.5158], ["La", 0.6177, 0.9412, 0.6341], ["La", 0.9428, 0.6832, 0.8504], ["La", 0.3513, 0.4892, 0.5066], ["O", 0.9339, 0.1756, 0.6629], ["O", 0.4886, 0.9386, 0.4693], ["La", 0.1466, 0.9256, 0.5724], ["O", 0.5624, 0.8004, 0.5822], ["N", 0.3687, 0.4447, 0.6965], ["N", 0.154, 0.471, 0.7463], ["O", 0.379, 0.3848, 0.4326], ["O", 0.3719, 0.1369, 0.7789], ["La", 0.0505, 0.9589, 0.9366], ["O", 0.0246, 0.2359, 0.5035], ["O", 0.0224, 0.1817, 0.9493], ["N", 0.413, 0.2202, 0.6605], ["O", 0.0519, 0.2923, 0.6059], ["N", 0.7512, 0.5228, 0.947], ["La", 0.816, 0.3232, 0.6208], ["Si", 0.6729, 0.1816, 0.8235], ["Si", 0.7571, 0.8811, 0.9006], ["O", 0.5851, 0.5275, 0.7576], ["O", 0.8787, 0.3568, 0.8891], ["O", 0.4315, 0.6873, 0.6435], ["Si", 0.5769, 0.4739, 0.8706], ["O", 0.7055, 0.1736, 0.8731], ["Si", 0.8765, 0.4438, 0.929], ["O", 0.8911, 0.0425, 0.5134], ["O", 0.3897, 0.8644, 0.9867], ["N", 0.3098, 0.7873, 0.587], ["O", 0.5578, 0.5944, 0.8999], ["Si", 0.3075, 0.3363, 0.6651], ["O", 0.0722, 0.5232, 0.5779], ["O", 0.1407, 0.6063, 0.4428], ["O", 0.4498, 0.4815, 0.8427], ["O", 0.247, 0.2463, 0.4735], ["O", 0.0014, 0.8268, 0.5268], ["N", 0.5966, 0.7113, 0.9728], ["Si", 0.6603, 0.644, 0.9335], ["O", 0.1543, 0.3716, 0.8252], ["Si", 0.5575, 0.2679, 0.6456], ["N", 0.6468, 0.3233, 0.6859], ["Si", 0.0714, 0.1966, 0.6458], ["O", 0.9777, 0.2908, 0.7441], ["La", 0.1437, 0.7604, 0.7555], ["O", 0.8306, 0.2557, 0.5538], ["N", 0.3445, 0.6569, 0.751], ["Si", 0.9863, 0.9666, 0.8384], ["Si", 0.5277, 0.9928, 0.8549], ["O", 0.7811, 0.9459, 0.9472], ["N", 0.8813, 0.9098, 0.8723], ["O", 0.2626, 0.4019, 0.6203], ["O", 0.4184, 0.9244, 0.8265], ["La", 0.2731, 0.0391, 0.691], ["La", 0.5044, 0.6647, 0.8029], ["O", 0.9524, 0.5006, 0.8029], ["Si", 0.573, 0.4654, 0.5664], ["N", 0.2005, 0.8213, 0.6699], ["La", 0.5618, 0.1963, 0.7368], ["O", 0.9933, 0.4454, 0.6802], ["O", 0.2502, 0.9411, 0.7623], ["Si", 0.445, 0.707, 0.5906], ["O", 0.4436, 0.2238, 0.9501], ["N", 0.8771, 0.8735, 0.4507], ["O", 0.1086, 0.7401, 0.8989], ["O", 0.6943, 0.0139, 0.7204], ["Si", 0.0714, 0.3661, 0.7156], ["O", 0.6176, 0.9048, 0.8814], ["Si", 0.101, 0.4878, 0.799], ["Si", 0.6191, 0.8871, 0.7345], ["O", 0.0969, 0.0166, 0.8695]]}, "structure_after_r2scan": {"lattice_angstrom": [[10.88, 0.0, 0.0], [0.0, 10.88, 0.0], [0.0, 0.0, 31.8]], "sites_fractional": [["Si", 0.9644, 0.9543, 0.4186], ["Si", 0.2743, 0.2739, 0.4248], ["Si", 0.0147, 0.5214, 0.4317], ["Si", 0.2491, 0.7017, 0.4339], ["Si", 0.5198, 0.0056, 0.427], ["Si", 0.7316, 0.2073, 0.4264], ["Si", 0.4885, 0.4822, 0.4184], ["Si", 0.7777, 0.7591, 0.4284], ["Si", 0.1165, 0.3728, 0.3878], ["Si", 0.3766, 0.119, 0.3869], ["Si", 0.142, 0.8636, 0.3929], ["Si", 0.3736, 0.6209, 0.3799], ["Si", 0.6378, 0.3655, 0.3843], ["Si", 0.8749, 0.1137, 0.3819], ["Si", 0.6293, 0.8654, 0.3856], ["Si", 0.8876, 0.6285, 0.3843], ["Si", 0.9997, 0.248, 0.3425], ["Si", 0.2484, 0.9978, 0.3443], ["Si", 0.0066, 0.7559, 0.3428], ["Si", 0.2422, 0.4938, 0.3414], ["Si", 0.4994, 0.2478, 0.3425], ["Si", 0.7449, 0.991, 0.3405], ["Si", 0.501, 0.7503, 0.3413], ["Si", 0.755, 0.5025, 0.3428], ["Si", 0.125, 0.125, 0.2994], ["Si", 0.375, 0.375, 0.2994], ["Si", 0.125, 0.625, 0.2994], ["Si", 0.375, 0.875, 0.2994], ["Si", 0.625, 0.125, 0.2994], ["Si", 0.875, 0.375, 0.2994], ["Si", 0.625, 0.625, 0.2994], ["Si", 0.875, 0.875, 0.2994], ["Si", 0.0, 0.0, 0.2566], ["Si", 0.25, 0.25, 0.2566], ["Si", 0.0, 0.5, 0.2566], ["Si", 0.25, 0.75, 0.2566], ["Si", 0.5, 0.0, 0.2566], ["Si", 0.75, 0.25, 0.2566], ["Si", 0.5, 0.5, 0.2566], ["Si", 0.75, 0.75, 0.2566], ["Si", 0.125, 0.375, 0.2138], ["Si", 0.375, 0.125, 0.2138], ["Si", 0.125, 0.875, 0.2138], ["Si", 0.375, 0.625, 0.2138], ["Si", 0.625, 0.375, 0.2138], ["Si", 0.875, 0.125, 0.2138], ["Si", 0.625, 0.875, 0.2138], ["Si", 0.875, 0.625, 0.2138], ["Si", 0.0, 0.25, 0.1711], ["Si", 0.25, 0.0, 0.1711], ["Si", 0.0, 0.75, 0.1711], ["Si", 0.25, 0.5, 0.1711], ["Si", 0.5, 0.25, 0.1711], ["Si", 0.75, 0.0, 0.1711], ["Si", 0.5, 0.75, 0.1711], ["Si", 0.75, 0.5, 0.1711], ["Si", 0.125, 0.125, 0.1283], ["Si", 0.375, 0.375, 0.1283], ["Si", 0.125, 0.625, 0.1283], ["Si", 0.375, 0.875, 0.1283], ["Si", 0.625, 0.125, 0.1283], ["Si", 0.875, 0.375, 0.1283], ["Si", 0.625, 0.625, 0.1283], ["Si", 0.875, 0.875, 0.1283], ["Si", 0.9957, 0.0018, 0.0824], ["Si", 0.2442, 0.2501, 0.0864], ["Si", 0.9995, 0.4945, 0.0871], ["Si", 0.2503, 0.7532, 0.0875], ["Si", 0.4988, 0.0102, 0.0865], ["Si", 0.7433, 0.2493, 0.082], ["Si", 0.5027, 0.4991, 0.0857], ["Si", 0.7469, 0.7601, 0.0838], ["Si", 0.1166, 0.3653, 0.0426], ["Si", 0.3699, 0.1307, 0.0433], ["Si", 0.1362, 0.8811, 0.042], ["Si", 0.3788, 0.6313, 0.0475], ["Si", 0.6153, 0.3762, 0.0368], ["Si", 0.8659, 0.1243, 0.0363], ["Si", 0.6249, 0.9005, 0.0416], ["Si", 0.8713, 0.6186, 0.0466], ["Si", 0.9827, 0.256, 0.9938], ["Si", 0.2963, 0.9752, 0.9974], ["Si", 0.0377, 0.7099, 0.013], ["Si", 0.2456, 0.5065, 0.0102], ["Si", 0.4374, 0.2946, 0.9988], ["Si", 0.7188, 0.0359, 0.9862], ["Si", 0.4967, 0.7688, 0.0072], ["Si", 0.777, 0.4768, 0.0004], ["O", 0.6838, 0.5156, 0.8435], ["O", 0.5226, 0.384, 0.5306], ["O", 0.9774, 0.7028, 0.6936], ["N", 0.1476, 0.2794, 0.6851], ["O", 0.464, 0.9729, 0.7418], ["N", 0.4515, 0.5912, 0.5607], ["Si", 0.8687, 0.195, 0.512], ["N", 0.8922, 0.3784, 0.9801], ["N", 0.2584, 0.0343, 0.9502], ["N", 0.145, 0.6107, 0.9844], ["La", 0.0309, 0.2356, 0.87], ["O", 0.3822, 0.9382, 0.6484], ["O", 0.5627, 0.2892, 0.8136], ["N", 0.7939, 0.2541, 0.4706], ["La", 0.759, 0.4375, 0.7785], ["Si", 0.0697, 0.6539, 0.9396], ["Si", 0.8888, 0.5839, 0.684], ["O", 0.1352, 0.6259, 0.8171], ["Si", 0.125, 0.4058, 0.589], ["O", 0.7553, 0.825, 0.5317], ["O", 0.977, 0.7514, 0.9663], ["O", 0.6546, 0.1468, 0.9566], ["La", 0.5699, 0.568, 0.6909], ["O", 0.1785, 0.3552, 0.5431], ["N", 0.4674, 0.1083, 0.8892], ["La", 0.5476, 0.7648, 0.5014], ["O", 0.7884, 0.5708, 0.7203], ["La", 0.3542, 0.3029, 0.8375], ["O", 0.9518, 0.091, 0.8127], ["O", 0.9356, 0.4949, 0.473], ["O", 0.6058, 0.8356, 0.6869], ["O", 0.7196, 0.6761, 0.4651], ["La", 0.8925, 0.6767, 0.5755], ["O", 0.9767, 0.8332, 0.623], ["O", 0.989, 0.5431, 0.9182], ["O", 0.6031, 0.0532, 0.8173], ["O", 0.5244, 0.5403, 0.4639], ["O", 0.8186, 0.584, 0.639], ["O", 0.5646, 0.3497, 0.9012], ["O", 0.7002, 0.5221, 0.5631], ["O", 0.6209, 0.176, 0.6221], ["Si", 0.0317, 0.8303, 0.6704], ["Si", 0.3691, 0.9976, 0.7825], ["O", 0.5459, 0.41, 0.6155], ["O", 0.7528, 0.7319, 0.9068], ["Si", 0.586, 0.2018, 0.9131], ["O", 0.3265, 0.7057, 0.4772], ["O", 0.2093, 0.1074, 0.5404], ["La", 0.7286, 0.4515, 0.4906], ["La", 0.8906, 0.0996, 0.7397], ["O", 0.6254, 0.8105, 0.7705], ["O", 0.758, 0.2141, 0.7879], ["O", 0.004, 0.9387, 0.7049], ["O", 0.0051, 0.8501, 0.809], ["Si", 0.2839, 0.5327, 0.7321], ["Si", 0.3381, 0.1374, 0.9228], ["O", 0.3424, 0.408, 0.9865], ["O", 0.2498, 0.2275, 0.8956], ["O", 0.6183, 0.1149, 0.4368], ["O", 0.124, 0.0813, 0.6343], ["Si", 0.8646, 0.8987, 0.5084], ["Si", 0.3055, 0.8052, 0.6426], ["Si", 0.1579, 0.2234, 0.5167], ["La", 0.5854, 0.9602, 0.6281], ["La", 0.9399, 0.6845, 0.8537], ["La", 0.3419, 0.484, 0.5057], ["O", 0.9146, 0.1886, 0.6645], ["O", 0.4799, 0.9372, 0.4694], ["La", 0.1346, 0.9397, 0.5733], ["O", 0.5268, 0.8177, 0.5771], ["N", 0.3518, 0.4533, 0.6956], ["N", 0.1407, 0.4794, 0.7474], ["O", 0.3784, 0.3833, 0.4336], ["O", 0.3614, 0.1464, 0.7827], ["La", 0.0463, 0.9574, 0.9368], ["O", 0.0166, 0.2105, 0.5037], ["O", 0.0192, 0.1812, 0.9508], ["N", 0.3987, 0.2274, 0.6624], ["O", 0.034, 0.2962, 0.6066], ["N", 0.752, 0.524, 0.9489], ["La", 0.8008, 0.3373, 0.6206], ["Si", 0.6656, 0.1875, 0.8265], ["Si", 0.7512, 0.882, 0.9021], ["O", 0.5688, 0.5235, 0.759], ["O", 0.8764, 0.3571, 0.891], ["O", 0.4202, 0.6985, 0.6427], ["Si", 0.5693, 0.4792, 0.8737], ["O", 0.6977, 0.1772, 0.8764], ["Si", 0.8757, 0.4432, 0.931], ["O", 0.8535, 0.0455, 0.5183], ["O", 0.3883, 0.8602, 0.9878], ["N", 0.2783, 0.7849, 0.5897], ["O", 0.552, 0.5959, 0.9049], ["Si", 0.2908, 0.3423, 0.6651], ["O", 0.0471, 0.5277, 0.5821], ["O", 0.1406, 0.5997, 0.4451], ["O", 0.4415, 0.489, 0.8466], ["O", 0.2379, 0.2553, 0.4745], ["O", 0.9895, 0.843, 0.5296], ["N", 0.6028, 0.7097, 0.9776], ["Si", 0.6593, 0.6446, 0.9365], ["O", 0.1466, 0.3746, 0.8261], ["Si", 0.541, 0.2819, 0.6469], ["N", 0.6308, 0.3349, 0.6875], ["Si", 0.0528, 0.2045, 0.6475], ["O", 0.9607, 0.3056, 0.7454], ["La", 0.1349, 0.7654, 0.7576], ["O", 0.8239, 0.2745, 0.5521], ["N", 0.3342, 0.6604, 0.7525], ["Si", 0.9785, 0.9678, 0.8394], ["Si", 0.5227, 0.9956, 0.8562], ["O", 0.7745, 0.9452, 0.9489], ["N", 0.876, 0.9116, 0.8744], ["O", 0.2448, 0.4045, 0.6197], ["O", 0.4131, 0.93, 0.8271], ["La", 0.2543, 0.0444, 0.6931], ["La", 0.4934, 0.6678, 0.803], ["O", 0.9445, 0.5062, 0.8063], ["Si", 0.5555, 0.4765, 0.5687], ["N", 0.188, 0.8209, 0.6755], ["La", 0.548, 0.2102, 0.739], ["O", 0.9783, 0.4612, 0.6815], ["O", 0.2401, 0.9482, 0.7653], ["Si", 0.419, 0.7159, 0.589], ["O", 0.44, 0.2232, 0.9519], ["N", 0.8692, 0.8769, 0.4527], ["O", 0.1074, 0.7409, 0.9016], ["O", 0.6839, 0.031, 0.7256], ["Si", 0.0553, 0.3777, 0.7161], ["O", 0.6117, 0.9051, 0.8826], ["Si", 0.0929, 0.4923, 0.8005], ["Si", 0.6041, 0.9031, 0.7324], ["O", 0.091, 0.0163, 0.87]]}, "definitions": "The barrier for holes is the channel's valence edge less the insulator's, and that for electrons is the insulator's conduction edge less the channel's. By our own rule, the glass's valence edge passes over one filled level for every 20 anions, which in oxides usually puts it 0.2 to 0.7 eV under the highest, and with nitrogen can put it further. Its conduction edge passes over up to as many empty levels that are spread over fewer than ten atoms.", "run_times": ["r²SCAN and HSE06 on the channel's crystal in our DFT code (8 atoms): 26 s on 16 vCPUs (Intel Xeon).", "melt, quench and vibrations of the glass with PET-MAD, 6 runs (106 atoms): 914 to 2,128 s each on 4 vCPUs (AMD EPYC, Intel Xeon).", "r²SCAN relaxation of the glass in our DFT code, 6 runs (106 atoms): 327 to 614 s each on 16 vCPUs (AMD EPYC, Intel Xeon).", "levels of the glass in our DFT code, once with HSE06 and twice with dielectric-dependent PBE0, 6 runs (106 atoms): 244 to 851 s each on 16 vCPUs (AMD EPYC, Intel Xeon).", "melt and quench of the insulator on the channel with PET-MAD, 10 runs (221 atoms): 563 to 2,704 s each on 16 vCPUs (AMD EPYC, Intel Xeon).", "r²SCAN relaxation of the stack in our DFT code, 10 runs (221 atoms): 109 to 311 s each on 16 vCPUs (AMD EPYC, Intel Xeon)."]}